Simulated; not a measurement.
{"material": "KTaO₃/La₀.₅Y₀.₅Sc₀.₅Lu₀.₅O₃ on La₀.₅Y₀.₅Sc₀.₅Lu₀.₅O₃(001)", "family": "junctions of perovskite oxides", "design": {"substrate": "La0.5Y0.5Sc0.5Lu0.5O3", "face": "001", "first": "KTaO3", "second": "La0.5Y0.5Sc0.5Lu0.5O3"}, "junction": "KTaO₃/La₀.₅Y₀.₅Sc₀.₅Lu₀.₅O₃ on La₀.₅Y₀.₅Sc₀.₅Lu₀.₅O₃(001)", "structure": "perovskite", "substrate": "La₀.₅Y₀.₅Sc₀.₅Lu₀.₅O₃", "face": "(001)", "method": {"program": "dft", "version": "0.2.0 for most permittivities and relaxations of superlattices for the spin–orbit shift of a valence edge with Lu 4f", "settings": "PAW at 520 eV. Each layer is relaxed in r²SCAN as a strained bulk crystal. Its band edges are those of a dielectric-dependent hybrid, which is PBE0 with its share of exact exchange set once to the inverse of the layer's electronic permittivity in r²SCAN. r²SCAN adds the shifts from a finer k-mesh and from spin–orbit coupling. The potentials at the atoms of an r²SCAN superlattice line up the two layers, whose middles are held while the interfaces relax, and the barriers are the mean of its two interfaces'. Its mesh is 2×2×2 wherever r²SCAN's shifts on that are within 0.02 eV of those on the hybrids' usual mesh."}, "check_against_measurements": {"summary": "The barrier for holes was compared with five measured junctions (Schafranek et al., 2011; Treske et al., 2015; Baniecki et al., 2017; Kim et al., 2019; Hoffmann et al., 2026), which are too few for a verdict. Two of the five are photoemission values that their authors think 0.3 and 0.4 eV too small, and two more junctions were left out since laboratories disagree. Its mean error was 0.58 eV in a value, more than the measured values' mean size of 0.34 eV, and 0.43 eV in a change between two junctions, which beats predicting no change (0.73 eV) only through one of the five. Two barriers calculated as 1.1 eV were measured as 0.16 and 0.30 eV, and one calculated as −0.54 eV as 0.15 eV. HSE06, which hadn't been chosen beforehand, did better on the same five, with 0.37 eV in a value and 0.16 eV in a change. The barrier for electrons did worse than predicting no change, with a mean error of 1.2 eV on six junctions, whose values were derived from valence offsets and gaps, or from tunnelling fits that their authors call underestimates (Kim et al., 2017 and 2019; Cho et al., 2021). Alloys and the gaps are unchecked.", "properties": {"barrier for holes": {"bar": "missed, with too few cases, an error in a change of 0.43 eV, against a bar of 0.35 and 0.73 for predicting no change, and an error in a value of 0.58 eV, against a bar of 0.17", "least_change_taken_as_resolved": "0.75 eV"}}, "failed": {"barrier for electrons": "an error in a change of 0.83 eV, against a bar of 0.13 and 0.27 for predicting no change"}}, "warnings": "An alloy is one small ordered cell, the interfaces are undoped, and the atoms don't vibrate. Whether a layer could be grown, or would relax its strain, separate or take another structure, is untested. Each bulk layer keeps a centre of inversion, so a ferroelectric is calculated unpolarised. The superlattice's free planes can polarise. In five junctions with a titanate, barring their moves in the plane changed the r²SCAN line-up by up to 0.05 eV. Relaxed in the DFT code's r²SCAN, eleven alloys' lattice constants lay from 0.1% below to 0.8% above the interpolated ones, so an alloy's strains can be out by that much. Two B cations in equal amounts are in rock-salt order, whose gap may be far from a random alloy's. The layers share an AO plane at one interface and a BO₂ plane at the other, and the barriers are the mean of the two. Those planes leave no charge even where the cations' valences differ, so any electron gas is left out.", "definitions": "The barrier for electrons is the second layer's conduction edge less the first's, and that for holes is the first's valence edge less the second's. Of the four methods, the last is the result. The substrate only sets the lattice in the plane. Strain is positive under tension, against a lattice that in an alloy is interpolated linearly between calculated ones.", "barriers_from_the_first_layer_into_the_second_eV": {"r²SCAN": {"electrons": 2.375, "holes": -0.251}, "HSE06": {"electrons": 2.722, "holes": -0.087}, "dielectric-dependent hybrid": {"electrons": 2.779, "holes": 0.064}, "that hybrid with spin–orbit coupling": {"electrons": 2.923, "holes": 0.042}}, "calculated_alignment": "between straddling and staggered, as one barrier is under 0.1 eV", "layers": [{"material": "KTaO₃", "is_an_ordered_model_of_an_alloy": false, "strains_along_the_cell_vectors_in_the_plane_percent": [1.79, 1.79], "principal_strains_in_the_plane_percent": [1.79, 1.79], "strain_along_the_growth_percent": -0.61, "mean_bonds_A": {"Ta–O": 2.015}, "mean_B_O_B_angles_degrees": {"in the plane": 180.0, "across the plane": 179.9}, "electronic_permittivity_r2scan": 4.97, "share_of_exact_exchange": 0.201, "orbitals_of_the_edges_r2scan": {"valence": {"O 2p": 1.0}, "conduction": {"Ta 5d": 1.0}}, "gap_eV": {"r²SCAN": 2.497, "HSE06": 3.44, "dielectric-dependent hybrid": 3.759, "that hybrid with spin–orbit coupling": 3.623}, "structure_before_relaxing_A": {"symbols": ["O", "O", "O", "O", "O", "O", "O", "O", "O", "O", "O", "O", "Ta", "Ta", "Ta", "Ta", "K", "K", "K", "K"], "cell": [[5.744, 0.0, 0.0], [0.0, 5.744, 0.0], [0.0, 0.0, 7.895511]], "positions": [[1.2924, 1.5796, -0.197398], [4.1644, 1.2924, 0.197398], [1.5796, 4.4516, -0.197398], [4.4516, 4.1644, 0.197398], [0.287185, 0.0, 1.973878], [2.584815, 2.872, 1.973878], [1.2924, 1.5796, 4.145154], [4.1644, 1.2924, 3.750358], [1.5796, 4.4516, 4.145154], [4.4516, 4.1644, 3.750358], [-0.287185, 0.0, 5.921634], [3.159185, 2.872, 5.921634], [0.0, 0.0, 0.0], [2.872, 2.872, 0.0], [0.0, 0.0, 3.947756], [2.872, 2.872, 3.947756], [2.872, 0.0, 1.973878], [0.0, 2.872, 1.973878], [2.872, 0.0, 5.921634], [0.0, 2.872, 5.921634]]}, "structure_after_relaxing_A": {"symbols": ["O", "O", "O", "O", "O", "O", "O", "O", "O", "O", "O", "O", "Ta", "Ta", "Ta", "Ta", "K", "K", "K", "K"], "cell": [[5.744, 0.0, 0.0], [0.0, 5.744, 0.0], [0.0, 0.0, 7.931317]], "positions": [[1.435848, 1.436144, 7.930649], [4.307848, 1.435856, 0.000668], [1.436152, 4.308144, 7.930649], [4.308152, 4.307856, 0.000668], [0.001073, -6.6e-05, 1.982829], [2.870927, 2.871934, 1.982829], [1.435848, 1.436144, 3.966327], [4.307848, 1.435856, 3.96499], [1.436152, 4.308144, 3.966327], [4.308152, 4.307856, 3.96499], [5.742927, 6.6e-05, 5.948488], [2.873073, 2.872066, 5.948488], [-0.0, 0.0, -0.0], [2.872, 2.872, -0.0], [0.0, 0.0, 3.965659], [2.872, 2.872, 3.965659], [2.871837, 0.000133, 1.982829], [0.000163, 2.872133, 1.982829], [2.872163, -0.000133, 5.948488], [-0.000163, 2.871867, 5.948488]]}}, {"material": "La₀.₅Y₀.₅Sc₀.₅Lu₀.₅O₃", "is_an_ordered_model_of_an_alloy": true, "strains_along_the_cell_vectors_in_the_plane_percent": [0.0, 0.0], "principal_strains_in_the_plane_percent": [0.0, 0.0], "strain_along_the_growth_percent": 0.43, "mean_bonds_A": {"Sc–O": 2.116, "Lu–O": 2.201}, "warning": "The check against measurements took every spin–orbit shift from r²SCAN, so it doesn't test this layer's valence edge's, which is the hybrid's own.", "spin_orbit_shift_of_the_valence_edge": {"method": "the dielectric-dependent hybrid, in the DFT code's", "k_mesh": [2, 2, 2], "eV": 0.018}, "mean_B_O_B_angles_degrees": {"in the plane": 142.2, "across the plane": 138.5}, "electronic_permittivity_r2scan": 4.38, "share_of_exact_exchange": 0.228, "orbitals_of_the_edges_r2scan": {"valence": {"O 2p": 0.815, "Lu 4f": 0.173}, "conduction": {"O 2p": 0.041, "Sc 3d": 0.4, "Lu 5d": 0.171, "La 5d": 0.118, "La 4f": 0.246, "Y 4d": 0.023}}, "gap_eV": {"r²SCAN": 4.621, "HSE06": 6.076, "dielectric-dependent hybrid": 6.601, "that hybrid with spin–orbit coupling": 6.588}, "structure_before_relaxing_A": {"symbols": ["O", "O", "O", "O", "O", "O", "O", "O", "O", "O", "O", "O", "Sc", "Lu", "Lu", "Sc", "La", "Y", "La", "Y"], "cell": [[5.744, 0.0, 0.0], [0.0, 5.744, 0.0], [0.0, 0.0, 8.123]], "positions": [[1.2924, 1.5796, -0.203081], [4.1644, 1.2924, 0.203081], [1.5796, 4.4516, -0.203081], [4.4516, 4.1644, 0.203081], [0.287191, 0.0, 2.03075], [2.584809, 2.872, 2.03075], [1.2924, 1.5796, 4.264581], [4.1644, 1.2924, 3.858419], [1.5796, 4.4516, 4.264581], [4.4516, 4.1644, 3.858419], [-0.287191, 0.0, 6.09225], [3.159191, 2.872, 6.09225], [0.0, 0.0, 0.0], [2.872, 2.872, 0.0], [0.0, 0.0, 4.0615], [2.872, 2.872, 4.0615], [2.872, 0.0, 2.03075], [0.0, 2.872, 2.03075], [2.872, 0.0, 6.09225], [0.0, 2.872, 6.09225]]}, "structure_after_relaxing_A": {"symbols": ["O", "O", "O", "O", "O", "O", "O", "O", "O", "O", "O", "O", "Sc", "Lu", "Lu", "Sc", "La", "Y", "La", "Y"], "cell": [[5.744, 0.0, 0.0], [0.0, 5.744, 0.0], [0.058173, -0.028479, 8.157792]], "positions": [[1.114684, 1.731656, 7.605106], [4.046417, 1.106299, 0.4846], [1.755756, 4.609221, 7.673191], [4.687489, 3.983865, 0.552686], [0.6382, 0.369704, 1.994129], [2.101751, 3.088377, 2.083469], [1.18383, 1.777609, 4.668352], [3.995017, 1.149913, 3.58797], [1.807156, 4.565608, 4.569821], [4.618343, 3.937912, 3.48944], [5.163973, -0.398183, 6.163663], [3.700422, 2.627144, 6.074323], [-0.0, -0.0, -0.0], [2.872, 2.872, 0.0], [0.029086, -0.01424, 4.078896], [2.901086, 2.85776, 4.078896], [2.94286, -0.282946, 2.044997], [-0.083579, 2.57663, 2.013608], [2.859313, 0.254467, 6.112795], [0.141752, 3.138891, 6.144183]]}}], "superlattice": {"thicknesses_A": {"KTaO₃": 21.8, "La₀.₅Y₀.₅Sc₀.₅Lu₀.₅O₃": 26.5}, "atoms_held": [1, 3, 6, 8, 11, 14, 17, 20, 23, 26, 29, 31, 34, 36, 39, 42, 45, 48, 51, 53, 56, 59, 63, 66, 70, 73, 76, 79, 82, 85, 89, 92, 95, 98, 102, 105, 108, 111, 115, 118], "structure_before_relaxing_A": {"symbols": ["O", "O", "O", "O", "O", "O", "O", "O", "O", "O", "O", "O", "O", "O", "O", "O", "O", "O", "O", "O", "O", "O", "O", "O", "O", "O", "O", "O", "O", "O", "O", "O", "O", "Ta", "Ta", "Ta", "Ta", "Ta", "Ta", "Ta", "Ta", "Ta", "Ta", "Ta", "K", "K", "K", "K", "K", "K", "K", "K", "K", "K", "K", "O", "O", "O", "O", "O", "O", "O", "O", "O", "O", "O", "O", "O", "O", "O", "O", "O", "O", "O", "O", "O", "O", "O", "O", "O", "O", "O", "O", "O", "O", "O", "O", "O", "O", "O", "O", "O", "O", "O", "Sc", "Sc", "Sc", "Lu", "Lu", "Lu", "Lu", "Lu", "Lu", "Lu", "Sc", "Sc", "Sc", "La", "La", "La", "Y", "Y", "Y", "La", "La", "La", "La", "Y", "Y", "Y"], "cell": [[5.744, 0.0, 0.0], [0.0, 5.744, 0.0], [0.189062, -0.092557, 48.323946]], "positions": [[1.62491, 1.343587, 48.323278], [1.435848, 1.436144, 7.930649], [1.435848, 1.436144, 15.861966], [4.307848, 1.435856, 7.931985], [4.307848, 1.435856, 15.863302], [1.625214, 4.215587, 48.323278], [1.436152, 4.308144, 7.930649], [1.436152, 4.308144, 15.861966], [4.308152, 4.307856, 7.931985], [4.308152, 4.307856, 15.863302], [5.745073, -6.6e-05, 1.982829], [5.745073, -6.6e-05, 9.914146], [5.745073, -6.6e-05, 17.845463], [2.870927, 2.871934, 1.982829], [2.870927, 2.871934, 9.914146], [2.870927, 2.871934, 17.845463], [1.435848, 1.436144, 3.966327], [1.435848, 1.436144, 11.897644], [1.435848, 1.436144, 19.828961], [4.307848, 1.435856, 3.96499], [4.307848, 1.435856, 11.896307], [4.307848, 1.435856, 19.827624], [1.436152, 4.308144, 3.966327], [1.436152, 4.308144, 11.897644], [1.436152, 4.308144, 19.828961], [4.308152, 4.307856, 3.96499], [4.308152, 4.307856, 11.896307], [4.308152, 4.307856, 19.827624], [5.742927, 6.6e-05, 5.948488], [5.742927, 6.6e-05, 13.879805], [2.873073, 2.872066, 5.948488], [2.873073, 2.872066, 13.879805], [2.873073, 2.872066, 21.811122], [-0.0, -0.0, -0.0], [5.744, -0.0, 7.931317], [5.744, -0.0, 15.862634], [2.872, 2.872, 7.931317], [2.872, 2.872, 15.862634], [5.744, -0.0, 3.965659], [5.744, -0.0, 11.896976], [5.744, -0.0, 19.828293], [2.872, 2.872, 3.965659], [2.872, 2.872, 11.896976], [2.872, 2.872, 19.828293], [2.871837, 0.000133, 1.982829], [2.871837, 0.000133, 9.914146], [2.871837, 0.000133, 17.845463], [5.744163, 2.872133, 1.982829], [5.744163, 2.872133, 9.914146], [5.744163, 2.872133, 17.845463], [2.872163, -0.000133, 5.948488], [2.872163, -0.000133, 13.879805], [5.743837, 2.871867, 5.948488], [5.743837, 2.871867, 13.879805], [5.743837, 2.871867, 21.811122], [1.071054, 1.753015, 23.297884], [1.129227, 1.724536, 31.455676], [1.1874, 1.696057, 39.613468], [4.06096, 1.099179, 24.33517], [4.119133, 1.0707, 32.492962], [4.177306, 1.042221, 40.650754], [4.046417, 1.106299, 0.4846], [1.712126, 4.63058, 23.365969], [1.770299, 4.602101, 31.523761], [1.828472, 4.573622, 39.681553], [4.702032, 3.976745, 24.403256], [4.760205, 3.948266, 32.561048], [4.818378, 3.919787, 40.71884], [4.687489, 3.983865, 0.552686], [0.652743, 0.362584, 25.844699], [0.710916, 0.334105, 34.002491], [0.769089, 0.305626, 42.160283], [2.116294, 3.081257, 25.934039], [2.174467, 3.052778, 34.091831], [2.23264, 3.024299, 42.249623], [1.198373, 1.770489, 28.518922], [1.256546, 1.74201, 36.676714], [1.314719, 1.713531, 44.834506], [4.00956, 1.142793, 27.43854], [4.067733, 1.114314, 35.596332], [4.125906, 1.085835, 43.754124], [1.821699, 4.558488, 28.420391], [1.879872, 4.530009, 36.578183], [1.938045, 4.50153, 44.735975], [4.632886, 3.930792, 27.34001], [4.691059, 3.902313, 35.497802], [4.749232, 3.873834, 43.655594], [5.120343, 5.367176, 21.856441], [5.178516, 5.338697, 30.014233], [5.236689, 5.310218, 38.172025], [5.294862, 5.281739, 46.329817], [3.714965, 2.620024, 29.924893], [3.773138, 2.591545, 38.082685], [3.831311, 2.563066, 46.240477], [5.758543, -0.00712, 23.85057], [5.816716, -0.035599, 32.008362], [5.874889, -0.064078, 40.166154], [2.886543, 2.86488, 23.85057], [2.944716, 2.836401, 32.008362], [3.002889, 2.807922, 40.166154], [2.872, 2.872, 0.0], [5.787629, -0.02136, 27.929466], [5.845802, -0.049839, 36.087258], [5.903975, -0.078318, 44.24505], [2.915629, 2.85064, 27.929466], [2.973802, 2.822161, 36.087258], [3.031975, 2.793682, 44.24505], [2.957403, 5.453934, 25.895567], [3.015576, 5.425455, 34.053359], [3.073749, 5.396976, 42.211151], [5.674964, 2.56951, 25.864178], [5.733137, 2.541031, 34.02197], [5.79131, 2.512552, 42.179762], [2.815683, 0.275826, 21.805573], [2.873856, 0.247347, 29.963365], [2.932029, 0.218868, 38.121157], [2.990202, 0.190389, 46.278949], [0.156295, 3.131771, 29.994753], [0.214468, 3.103292, 38.152545], [0.272641, 3.074813, 46.310337]]}, "structure_after_relaxing_A": {"symbols": ["O", "O", "O", "O", "O", "O", "O", "O", "O", "O", "O", "O", "O", "O", "O", "O", "O", "O", "O", "O", "O", "O", "O", "O", "O", "O", "O", "O", "O", "O", "O", "O", "O", "Ta", "Ta", "Ta", "Ta", "Ta", "Ta", "Ta", "Ta", "Ta", "Ta", "Ta", "K", "K", "K", "K", "K", "K", "K", "K", "K", "K", "K", "O", "O", "O", "O", "O", "O", "O", "O", "O", "O", "O", "O", "O", "O", "O", "O", "O", "O", "O", "O", "O", "O", "O", "O", "O", "O", "O", "O", "O", "O", "O", "O", "O", "O", "O", "O", "O", "O", "O", "Sc", "Sc", "Sc", "Lu", "Lu", "Lu", "Lu", "Lu", "Lu", "Lu", "Sc", "Sc", "Sc", "La", "La", "La", "Y", "Y", "Y", "La", "La", "La", "La", "Y", "Y", "Y"], "cell": [[5.744, 0.0, 0.0], [0.0, 5.744, 0.0], [0.189062, -0.092557, 48.323946]], "positions": [[1.266199, 1.472831, 47.779228], [1.435848, 1.436144, 7.930649], [1.417101, 1.416974, 15.836582], [4.307848, 1.435856, 7.931985], [4.321339, 1.415522, 15.879267], [1.71942, 4.455169, 47.771625], [1.436152, 4.308144, 7.930649], [1.444937, 4.286801, 15.837342], [4.308152, 4.307856, 7.931985], [4.285115, 4.285136, 15.881174], [5.879925, 0.004557, 1.922065], [5.745073, -6.6e-05, 9.914146], [5.809863, -0.034192, 17.83506], [2.770924, 2.821248, 2.083484], [2.870927, 2.871934, 9.914146], [2.785314, 2.832689, 17.831352], [1.424375, 1.391458, 4.026998], [1.435848, 1.436144, 11.897644], [1.434766, 1.394849, 19.970822], [4.344117, 1.392732, 3.953559], [4.307848, 1.435856, 11.896307], [4.294085, 1.41102, 19.698343], [1.443508, 4.28963, 4.019201], [1.436152, 4.308144, 11.897644], [1.49969, 4.359416, 19.974304], [4.309379, 4.286378, 3.946891], [4.308152, 4.307856, 11.896307], [4.284882, 4.320073, 19.695817], [5.729452, -0.020063, 5.951002], [5.742927, 6.6e-05, 13.879805], [2.888574, 2.8437, 5.974372], [2.873073, 2.872066, 13.879805], [3.141701, 2.756341, 21.685534], [-0.099199, -0.013209, -0.024809], [5.744, 0.0, 7.931317], [5.745156, 0.1217, 15.861864], [2.872, 2.872, 7.931317], [2.861225, 2.99347, 15.85185], [5.767049, 0.095146, 3.992114], [5.744, -0.0, 11.896976], [5.693748, 0.12497, 19.836536], [2.876697, 2.98163, 3.967218], [2.872, 2.872, 11.896976], [2.892848, 3.024113, 19.809195], [2.864394, 0.011453, 2.078567], [2.871837, 0.000133, 9.914146], [2.850648, 0.075175, 17.796847], [5.758778, 2.856714, 2.067394], [5.744163, 2.872133, 9.914146], [5.746896, 2.937932, 17.81483], [2.882832, 0.024424, 5.972709], [2.872163, -0.000133, 13.879805], [5.74492, 2.891567, 5.971002], [5.743837, 2.871867, 13.879805], [5.774595, 2.97847, 21.869381], [1.373445, 1.491672, 23.414568], [1.129227, 1.724536, 31.455676], [1.18712, 1.701371, 39.601464], [4.20597, 1.126222, 24.250196], [4.119133, 1.0707, 32.492962], [4.184396, 1.060243, 40.644838], [4.056555, 1.024244, 0.004931], [1.910847, 4.685693, 23.519429], [1.770299, 4.602101, 31.523761], [1.82465, 4.579153, 39.677794], [4.736163, 3.992205, 24.454003], [4.760205, 3.948266, 32.561048], [4.807301, 3.936833, 40.711505], [4.7094, 4.020386, 0.029992], [0.680031, 0.334807, 25.890901], [0.710916, 0.334105, 34.002491], [0.77447, 0.328125, 42.124635], [2.121359, 3.078402, 25.963244], [2.174467, 3.052778, 34.091831], [2.219911, 3.022063, 42.217932], [1.218899, 1.763247, 28.532304], [1.256546, 1.74201, 36.676714], [1.287687, 1.739341, 44.827773], [4.062197, 1.190093, 27.385148], [4.067733, 1.114314, 35.596332], [4.11013, 1.0827, 43.740536], [1.807686, 4.538426, 28.469274], [1.879872, 4.530009, 36.578183], [1.97979, 4.560982, 44.61709], [4.629015, 3.951938, 27.364131], [4.691059, 3.902313, 35.497802], [4.763692, 3.868548, 43.65629], [5.394632, 5.67833, 21.730311], [5.171871, 5.342807, 30.028123], [5.236689, 5.310218, 38.172025], [5.389787, 5.360243, 46.26308], [3.727978, 2.611395, 29.930641], [3.773138, 2.591545, 38.082685], [3.74368, 2.604086, 46.161844], [5.881954, -0.056315, 23.912348], [5.816716, -0.035599, 32.008362], [5.871461, -0.053816, 40.147739], [2.894206, 2.845107, 23.926241], [2.944716, 2.836401, 32.008362], [2.998957, 2.811958, 40.150474], [2.883871, 2.909448, -0.041441], [5.802235, -0.021884, 27.94614], [5.845802, -0.049839, 36.087258], [5.915347, -0.06663, 44.176707], [2.924988, 2.863324, 27.940308], [2.973802, 2.822161, 36.087258], [2.996981, 2.800653, 44.19993], [3.007236, 5.480179, 25.846022], [3.015576, 5.425455, 34.053359], [3.068841, 5.396468, 42.189535], [5.671559, 2.557169, 25.911339], [5.733137, 2.541031, 34.02197], [5.779724, 2.523068, 42.153115], [2.824417, 0.24099, 21.910759], [2.875878, 0.248177, 29.973737], [2.932029, 0.218868, 38.121157], [2.982591, 0.191602, 46.215351], [0.168999, 3.138463, 29.993374], [0.214468, 3.103292, 38.152545], [0.177334, 3.067358, 46.308208]]}}, "run_times": ["r²SCAN relaxation of a strained layer in the DFT code, 4 runs (20 atoms): 31 to 174 s each on 16 vCPUs (Intel Xeon).", "r²SCAN bands and permittivity of a strained layer in the DFT code, 2 runs (20 atoms): 116 to 253 s each on 16 vCPUs (AMD EPYC, Intel Xeon).", "r²SCAN, HSE06, dielectric-dependent hybrid and spin–orbit levels of a strained layer in the DFT code, 2 runs (20 atoms): 103 to 349 s each on 16 vCPUs (AMD EPYC, Intel Xeon).", "r²SCAN relaxation of the superlattice (120 atoms): 564 s on 16 vCPUs (Intel Xeon).", "r²SCAN levels of a strained layer in the DFT code, without and with spin–orbit coupling (20 atoms): 29 s on 32 vCPUs (AMD EPYC).", "dielectric-dependent hybrid levels of a strained layer in the DFT code, without and with spin–orbit coupling (20 atoms): 29 s on 32 vCPUs (AMD EPYC)."]}